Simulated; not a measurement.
{"material": "amorphous SiO₂/largely crystalline HfO₂ with an oxide layer of 50% Ho and 50% Lu", "family": "dipole layers between amorphous silica and largely crystalline hafnia", "design": {"dopant": "Lu", "codopant": "Ho", "share": 50}, "added_cations_1e14_per_cm2": {"Ho": 3.63, "Lu": 3.63}, "method": "Learned potentials made this structure. NEP89 quenched the two films, and PET-MAD relaxed them, and then, with every mass set to 25 u, melted the middle of the stack at 5000 K, held it at 3200 K for 4.5 ps, cooled it to 1400 K in 9 ps and then to 100 K, and relaxed it. r²SCAN in our DFT code at 500 eV (PAW, Γ point, dipole correction) then relaxed it for up to 12 steps, towards 0.12 eV/Å. Atoms tagged 0 stayed where the potentials put them, and those tagged 2 moved as one body. The undoped stacks' and crystalline oxides' values were calculated beforehand in our DFT code, with the same PAW files. A threshold shift is the vacuum step of a blank, which is the same stack with a layer of HfO₂, less this stack's. The learned potential is poor for open 4f shells, so it melted Y in place of Ho, and only the DFT relaxation tells the two apart. There Ho is trivalent, with its 4f electrons held in the core, so their levels are left out of the gap.", "check_against_measurements": "This method missed its check: for six elements, differences between mean shifts were 0.32 V off, where 0.25 was allowed and predicting no change gives 0.44. That supports a large change's direction, and not its size. The other quantities are unchecked. No measured shift was compared for Ho. No measured shift was compared for Lu.", "limits": "There is no silicon channel, gate metal or fixed charge, and the layer was put at the interface by hand. The potentials have no explicit long-range electrostatics. PET-MAD's energies favour large dipoles more than r²SCAN's do, so it probably exaggerates differences between layers. The slab's free faces can set its gap. The melt's height is fixed by an assumed volume for each oxide, which the added thickness mostly repeats.", "note": "This is one small glass. Its step scatters from glass to glass by 0.6 to 1.2 V, depending on the layer, so only the mean of many is a prediction. A state's shares are as our DFT code divides it among the atoms, and another division would give other shares.", "caution": "Some of these results are doubtful; see the notes after them.", "zero_of_the_shifts": "The blank only adds HfO₂ to HfO₂, which should shift nothing, yet its vacuum step lies 0.26 ± 0.05 V from that of the stack with no layer, for an unknown cause. So the zero of these shifts is unsure by about that much, and those from the blank were mostly more negative than the measured ones. This layer's mean shift is negative from the blank and positive from the stack with no layer, so the calculation doesn't show which way it moves a threshold.", "threshold_shift_of_all_cells_V": {"mean": -0.219, "standard_error": 0.072, "cells": 128, "mean_from_the_stack_with_no_layer": 0.046}, "r2SCAN": {"vacuum_step_hafnia_less_silica_eV": -1.851, "slab_gap_eV": 3.894, "highest_filled_state_shares": {"Si": 0.02, "O": 0.94, "Hf": 0.0, "Ho": 0.01, "Lu": 0.02}, "lowest_empty_state_shares": {"Si": 0.0, "O": 0.39, "Hf": 0.61, "Ho": 0.0, "Lu": 0.0}, "threshold_shift_V": 0.068, "largest_force_left_eV_per_angstrom": 0.065, "dopants": {"Ho": {"effective_coordination_number": 5.17, "oxygen_bond_angstrom": 2.237, "share_of_its_oxygens_on_Si": 0.5, "share_of_its_oxygens_on_Hf": 0.4}, "Lu": {"effective_coordination_number": 5.8, "oxygen_bond_angstrom": 2.256, "share_of_its_oxygens_on_Si": 0.4, "share_of_its_oxygens_on_Hf": 0.5}}, "Si_O_Si_bridges": 42, "oxygens_on_one_Si": 12, "O_O_bonds": 0}, "structure_from_the_learned_potentials": {"cell_angstrom": [10.5, 10.5, 29.0], "elements": "Si Si Si O O Si O Si O O O O O Si O Si O Si O O O Si O O Si O O O O O Si Si Si O Si Si O Si O O O O Si O Si O O O O O Si Si O O O Si Si O O O Si O O Si O O O O O O O O O O Hf O Hf Hf Hf O O Hf O O O O O O Hf Hf O Hf Hf O O Hf Hf O O Hf Hf Hf O O O Hf O Hf O Hf Hf O O O O O Hf O O Hf O O O O O O O O O O Hf O O O O O Hf O O Hf O O O Hf O Ho Lu O O O O Lu O Ho Lu O O Ho Ho O O Lu O O", "tags": "01111111100001010101110111110010001100111110011111000000000100001001011121112222112112211221212212122121211122121112112211112121121122212122222111111111111111111111", "positions_angstrom": [[6.223, 4.49, 6.491], [6.23, 4.426, 9.559], [8.448, 3.075, 10.902], [0.965, 0.762, 14.005], [6.571, 0.793, 15.598], [1.529, 5.599, 10.804], [0.73, 5.021, 9.501], [6.684, 2.336, 16.06], [6.008, 8.018, 13.832], [4.187, 0.811, 5.84], [7.568, 8.087, 5.942], [6.368, 3.982, 8.019], [7.666, 4.291, 5.743], [0.045, 10.29, 14.911], [9.73, 7.758, 7.423], [3.164, 0.45, 11.36], [4.166, 2.169, 8.034], [7.181, 0.347, 11.59], [9.373, 4.705, 7.677], [6.028, 0.296, 18.237], [2.036, 1.625, 11.65], [9.438, 9.005, 12.413], [4.89, 8.663, 6.295], [8.65, 3.422, 12.473], [8.386, 4.177, 13.902], [5.625, 5.908, 10.024], [0.15, 9.335, 11.366], [4.808, 5.572, 12.472], [3.679, 10.112, 8.134], [10.27, 10.38, 7.151], [6.931, 9.462, 8.945], [9.988, 9.17, 8.164], [6.169, 7.696, 6.751], [6.127, 0.39, 8.316], [4.494, 5.059, 11.023], [2.19, 1.49, 13.286], [9.416, 6.224, 5.394], [9.2, 7.764, 5.888], [9.703, 3.03, 9.891], [1.174, 5.162, 12.298], [10.022, 9.018, 13.997], [1.45, 7.207, 10.64], [1.293, 8.76, 10.385], [8.571, 9.499, 8.842], [10.389, 3.931, 8.69], [2.651, 9.538, 10.808], [6.67, 9.609, 10.547], [7.637, 4.377, 10.336], [3.038, 5.183, 10.421], [6.038, 0.588, 12.64], [9.216, 4.729, 6.047], [3.746, 9.859, 6.514], [6.428, 7.874, 8.374], [5.076, 3.48, 5.885], [2.205, 9.547, 5.973], [0.645, 10.102, 5.817], [0.906, 2.618, 6.148], [0.977, 9.071, 8.785], [0.717, 1.18, 5.346], [5.112, 3.623, 10.443], [3.995, 2.358, 6.414], [5.842, 6.102, 6.453], [2.51, 2.918, 6.022], [4.596, 0.791, 8.797], [4.342, 0.905, 10.375], [0.59, 2.769, 7.768], [10.373, 3.712, 5.471], [9.373, 0.725, 15.499], [10.183, 8.895, 5.122], [1.123, 3.705, 16.608], [7.617, 1.687, 10.751], [2.53, 2.799, 14.144], [9.798, 4.661, 22.055], [7.847, 8.58, 19.72], [8.083, 5.094, 18.324], [4.572, 8.504, 19.411], [1.049, 0.526, 22.348], [6.298, 8.434, 23.445], [2.794, 3.188, 23.448], [6.298, 9.908, 22.056], [4.609, 3.164, 20.082], [9.935, 2.049, 19.732], [6.297, 1.936, 21.863], [1.02, 0.729, 20.169], [2.788, 6.1, 18.141], [4.546, 1.891, 23.821], [1.048, 1.896, 23.821], [4.474, 0.729, 20.258], [6.198, 1.782, 19.685], [9.797, 3.19, 23.448], [2.799, 9.911, 22.062], [9.662, 7.633, 19.738], [6.294, 3.186, 23.447], [0.823, 9.625, 16.16], [1.048, 7.144, 23.821], [9.801, 8.438, 23.45], [2.936, 7.023, 16.336], [2.798, 1.938, 21.862], [4.513, 5.98, 20.209], [4.547, 0.524, 22.347], [4.545, 5.772, 22.341], [4.268, 9.917, 17.621], [6.301, 7.184, 21.858], [8.099, 6.057, 20.134], [8.043, 1.891, 23.819], [0.966, 9.992, 18.291], [6.143, 6.22, 18.134], [2.879, 2.071, 19.787], [8.049, 7.141, 23.814], [1.047, 5.777, 22.345], [6.231, 7.483, 19.783], [1.044, 4.338, 23.874], [5.336, 3.105, 16.588], [9.615, 3.725, 18.494], [1.138, 3.254, 19.908], [4.546, 4.332, 23.869], [1.113, 4.678, 18.488], [1.21, 5.986, 20.199], [9.804, 1.94, 21.864], [2.798, 8.436, 23.448], [2.541, 8.662, 17.91], [10.144, 1.09, 17.99], [8.093, 1.164, 20.147], [7.732, 8.525, 16.187], [8.046, 4.334, 23.87], [7.594, 3.157, 14.949], [9.8, 9.911, 22.061], [9.739, 8.91, 18.064], [3.512, 5.389, 15.542], [6.297, 4.658, 22.056], [2.716, 7.451, 19.724], [6.667, 3.761, 18.998], [4.549, 7.139, 23.814], [2.796, 7.188, 21.861], [9.808, 7.19, 21.862], [8.169, 5.775, 16.482], [8.046, 5.773, 22.343], [1.005, 8.594, 19.901], [2.794, 4.66, 22.059], [8.047, 0.522, 22.348], [4.55, 9.581, 23.872], [8.046, 9.583, 23.873], [1.05, 9.586, 23.878], [4.798, 4.62, 18.72], [4.624, 8.284, 16.294], [5.297, 10.052, 14.31], [8.024, 10.41, 17.186], [8.678, 7.667, 12.083], [3.931, 0.436, 15.93], [3.432, 0.354, 13.026], [7.55, 5.555, 13.832], [6.454, 6.956, 15.627], [10.03, 6.275, 18.23], [9.7, 7.483, 16.26], [9.681, 2.727, 16.284], [1.163, 6.726, 15.494], [2.722, 0.851, 18.126], [6.7, 6.795, 12.209], [3.209, 2.524, 16.291], [8.514, 10.33, 12.345], [3.051, 3.594, 18.278], [1.472, 4.833, 14.343], [9.867, 4.206, 14.611], [7.78, 2.227, 17.276]]}, "structure_after_r2SCAN": {"cell_angstrom": [10.5, 10.5, 29.0], "elements": "Si Si Si O O Si O Si O O O O O Si O Si O Si O O O Si O O Si O O O O O Si Si Si O Si Si O Si O O O O Si O Si O O O O O Si Si O O O Si Si O O O Si O O Si O O O O O O O O O O Hf O Hf Hf Hf O O Hf O O O O O O Hf Hf O Hf Hf O O Hf Hf O O Hf Hf Hf O O O Hf O Hf O Hf Hf O O O O O Hf O O Hf O O O O O O O O O O Hf O O O O O Hf O O Hf O O O Hf O Ho Lu O O O O Lu O Ho Lu O O Ho Ho O O Lu O O", "tags": "01111111100001010101110111110010001100111110011111000000000100001001011121112222112112211221212212122121211122121112112211112121121122212122222111111111111111111111", "positions_angstrom": [[6.223, 4.49, 6.491], [6.241, 4.363, 9.561], [8.454, 2.987, 10.851], [0.901, 0.653, 13.844], [6.577, 0.612, 15.428], [1.553, 5.532, 10.769], [0.728, 5.036, 9.462], [6.689, 2.133, 15.932], [6.036, 7.914, 13.62], [4.187, 0.811, 5.84], [7.568, 8.087, 5.942], [6.368, 3.982, 8.019], [7.666, 4.291, 5.743], [0.053, 10.116, 14.753], [9.73, 7.758, 7.423], [3.175, 0.358, 11.278], [4.166, 2.169, 8.034], [7.21, 0.275, 11.539], [9.373, 4.705, 7.677], [6.057, 0.069, 18.02], [2.012, 1.499, 11.535], [9.441, 8.856, 12.302], [4.89, 8.663, 6.295], [8.635, 3.258, 12.43], [8.366, 4.057, 13.819], [5.589, 5.818, 10.025], [0.205, 9.194, 11.336], [4.835, 5.437, 12.47], [3.679, 10.112, 8.134], [10.27, 10.38, 7.151], [6.928, 9.458, 8.927], [9.988, 9.17, 8.164], [6.169, 7.696, 6.751], [6.127, 0.39, 8.316], [4.493, 4.912, 11.035], [2.159, 1.358, 13.163], [9.416, 6.224, 5.394], [9.2, 7.764, 5.888], [9.732, 3.009, 9.879], [1.116, 5.119, 12.245], [10.026, 8.821, 13.883], [1.623, 7.133, 10.572], [1.351, 8.673, 10.335], [8.571, 9.499, 8.842], [10.389, 3.931, 8.69], [2.719, 9.441, 10.726], [6.655, 9.551, 10.525], [7.648, 4.318, 10.334], [3.026, 4.955, 10.453], [6.081, 0.572, 12.588], [9.216, 4.729, 6.047], [3.746, 9.859, 6.514], [6.428, 7.874, 8.374], [5.076, 3.48, 5.885], [2.205, 9.547, 5.973], [0.645, 10.102, 5.817], [0.906, 2.618, 6.148], [0.977, 9.071, 8.785], [0.717, 1.18, 5.346], [5.164, 3.51, 10.443], [3.995, 2.358, 6.414], [5.842, 6.102, 6.453], [2.51, 2.918, 6.022], [4.596, 0.791, 8.797], [4.375, 0.88, 10.374], [0.59, 2.769, 7.768], [10.373, 3.712, 5.471], [9.348, 0.495, 15.351], [10.183, 8.895, 5.122], [1.148, 3.486, 16.396], [7.658, 1.587, 10.66], [2.527, 2.659, 14.011], [9.839, 4.474, 21.794], [7.874, 8.376, 19.389], [8.123, 4.925, 18.084], [4.607, 8.308, 19.186], [1.09, 0.339, 22.087], [6.339, 8.247, 23.184], [2.835, 3.001, 23.186], [6.339, 9.721, 21.795], [4.663, 2.967, 19.818], [9.974, 1.868, 19.488], [6.338, 1.749, 21.602], [1.058, 0.546, 19.93], [2.794, 5.934, 17.91], [4.587, 1.704, 23.559], [1.088, 1.709, 23.56], [4.51, 0.546, 19.998], [6.256, 1.599, 19.415], [9.838, 3.003, 23.187], [2.84, 9.724, 21.801], [9.715, 7.438, 19.479], [6.335, 3.0, 23.186], [0.925, 9.497, 15.955], [1.089, 6.957, 23.56], [9.842, 8.252, 23.188], [2.961, 6.872, 16.12], [2.839, 1.751, 21.601], [4.561, 5.778, 19.954], [4.588, 0.337, 22.086], [4.586, 5.586, 22.08], [4.291, 9.748, 17.399], [6.342, 6.998, 21.597], [8.145, 5.877, 19.888], [8.084, 1.704, 23.558], [1.014, 9.814, 18.065], [6.171, 6.024, 17.87], [2.919, 1.902, 19.542], [8.089, 6.954, 23.553], [1.088, 5.591, 22.084], [6.257, 7.281, 19.52], [1.084, 4.151, 23.613], [5.344, 2.899, 16.499], [9.638, 3.538, 18.253], [1.166, 3.071, 19.668], [4.587, 4.146, 23.608], [1.15, 4.493, 18.251], [1.226, 5.804, 19.957], [9.844, 1.754, 21.603], [2.839, 8.25, 23.186], [2.59, 8.491, 17.694], [10.198, 0.909, 17.766], [8.136, 0.952, 19.9], [7.753, 8.348, 15.984], [8.087, 4.147, 23.609], [7.575, 3.038, 14.872], [9.841, 9.724, 21.8], [9.802, 8.713, 17.802], [3.504, 5.198, 15.392], [6.338, 4.471, 21.794], [2.756, 7.267, 19.483], [6.735, 3.602, 18.799], [4.59, 6.952, 23.553], [2.837, 7.001, 21.6], [9.849, 7.003, 21.6], [8.204, 5.645, 16.266], [8.087, 5.586, 22.082], [1.039, 8.408, 19.665], [2.835, 4.474, 21.798], [8.088, 0.336, 22.087], [4.591, 9.394, 23.611], [8.087, 9.396, 23.612], [1.091, 9.4, 23.616], [4.857, 4.411, 18.449], [4.66, 8.125, 16.078], [5.309, 9.917, 14.138], [8.051, 10.164, 17.048], [8.686, 7.529, 11.927], [3.954, 0.286, 15.726], [3.419, 0.24, 12.939], [7.531, 5.429, 13.678], [6.472, 6.807, 15.404], [10.075, 6.088, 17.978], [9.712, 7.3, 16.036], [9.691, 2.502, 16.113], [1.18, 6.586, 15.315], [2.75, 0.693, 17.89], [6.716, 6.67, 12.052], [3.225, 2.34, 16.11], [8.542, 10.201, 12.26], [3.071, 3.434, 18.061], [1.464, 4.671, 14.254], [9.844, 4.088, 14.521], [7.782, 1.986, 17.147]]}, "notes_on_the_results": {"known_limit": "Where our DFT code holds a lanthanide's 4f shell in the core, it uses pslibrary's PAW files with an added f projector. That projector was set by agreement with VASP, so a repeat in VASP isn't wholly independent. "}, "run_times": ["melt and quench of 2 cells with the learned potential PET-MAD, 64 runs (164 atoms): 3,390 to 8,119 s each on 4 vCPUs (AMD EPYC).", "r²SCAN relaxation in our DFT code, 128 runs (164 atoms): 139 to 1,400 s each on 16 vCPUs (AMD EPYC, Intel Xeon).", "HSE06 single point in our DFT code, 4 runs (164 atoms): 642 to 1,086 s each on 16 vCPUs (AMD EPYC, Intel Xeon)."]}